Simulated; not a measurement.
{"subject": "Diffusion of Sc along the Σ3 (112)[1-10] symmetric tilt boundary of Mo (bcc)", "series": ["Solutes and the host's own atoms diffusing along the Σ3 (112)[1-10] symmetric tilt boundary of Mo (bcc), in which the moving element changes", "Diffusion of Sc along grain boundaries of Mo (bcc), in which the boundary changes", "Diffusion of Sc along the Σ3 (112)[1-10] symmetric tilt boundary of metals, in which the host changes"], "method": "Plane-wave PAW r²SCAN, at a cutoff of 450 eV, with no spin–orbit coupling, zero-point energy, tunnelling or entropy. The periodic cell has 120 sites and one defect, 8.9 Å from its images. Its size is fixed, as are the atoms at its second boundary, 12.9 Å away. The perfect crystal's cell has 128 sites, and meshes that are about as dense. A learned potential proposed the defect's forms and the hops between them, some of several atoms at once, within about 4.5 Å of the boundary. An optimiser of ours then relaxed on r²SCAN's forces the forms that might be lowest, and the forms and saddles of the lowest routes, aiming at 0.03 eV/Å, on 6 k-points and with a Gaussian smearing of 0.25 eV. Those runs had no spin. It passed by those of the host's hops that the potential, corrected by the case's DFT results, put about 0.3 eV or more under their route's top. Hops in which atoms pass from site to site in a ring round the cell were left out. Each relaxed hop was traced from end to end, in steps that move no atom by more than about 1 Å, so a short one may have no points but its ends and its top. No frequencies were calculated. Each energy is a single point on 30 k-points, with a search for lower electronic states, extrapolated from a smearing of 0.15 eV. There the program solves a few k-points and interpolates to the rest, and the search's trials take a coarser mesh. The other methods are such single points on r²SCAN's deciding structures, on 30 k-points, scaled to their own volume of Mo: PBEsol (300 eV, lengths × 0.9932) and RPBE (300 eV, lengths × 1.008). Lengths, charges and moments are r²SCAN's. A route is a chain of hops that carries Sc on without end, at least partly along the named direction, and its migration barrier is its highest point over that defect's lowest form. A guest and its vacancy or extra atom travel together, within about half the cell's width, so routes on which they part are left out. Each activation energy counts from the lowest state in its own cell, so where the boundary binds the mover it can have a higher one than the crystal and still carry more. An activation energy adds the cost of forming that defect from the lowest state of Sc in the same cell, with the host's atoms taken from or given to the perfect crystal.", "known_errors": "In random cases without a gap, a second search, twice as hard and on another potential, changed the easiest direction's value by 0.03 eV on average (2% of the mean value), and by over 0.1 eV in 4 of 32, and the other direction's by 0.02 eV on average (1% of the mean value), and by over 0.1 eV in 3 of 32. In tests, mostly of metals' grain boundaries, a new search in a cell of about twice the area changed the easiest direction's value by 0.15 eV on average (8% of the mean value), and by over 0.1 eV in 7 of 12, and the other direction's by 0.13 eV on average (6% of the mean value), and by over 0.1 eV in 3 of 11. One ordered boundary or interface at 0 K isn't a real one, which is more disordered and has many routes.", "lab_check": "This sort missed its lab check, of activation energies in metals. Differences between guests in one metal were off by 0.41 eV, or 148% of their measured size. Differences between metals' self-diffusion were off by 0.50 eV, or 54% of their measured size. Most guests' measurements are of the triple product, which includes segregation, and were compared with the route's top over the guest in the perfect crystal. The median of three of our higher-energy boundaries stood for a polycrystal. Each was taken in its easiest direction, though a real polycrystal needs the harder ones too.", "clean_boundary": {"method": "r²SCAN", "crystal": "bcc", "sigma": 3, "disorientation_deg": 60.0, "energy_J_m2": 0.627, "excess_volume_A": 0.07, "work_of_separation_J_m2": 5.64, "roomiest_hole_radius_A": 1.95, "roomiest_hole_radius_in_the_bulk_A": 1.76, "repeat_in_coincidence_cells": 1, "found_by": "A search of 3,682 trials on interatomic potentials, ranked by the learned PET-MAD, varied the grains' slide, the boundary's number of atoms and its repeat, at the crystal's composition. r²SCAN relaxed the lowest candidates, and this is the lowest of those that ended soundly, or the simplest that ties with it."}, "in_the_perfect_crystal": [{"defect": "Sc on a site", "searched": {"PET-MAD": {"starts": 5, "forms": 1}, "r²SCAN": {"forms": 1}}, "forms": [{"form": "A", "Sc": {"neighbours_A": {"Mo": [2.78, 2.78, 2.78, 2.78, 2.78, 2.78, 2.78, 2.78, 3.15, 3.15, 3.15, 3.15, 3.15, 3.15]}, "next_atom_beyond_those_A": 4.46, "Voronoi_volume_A3": 16.3, "from_the_nearest_Mo_site_A": 0.0, "Bader_charge_e": 1.36}, "over_the_lowest_form_eV": {"r²SCAN": 0.0}}], "lowest_form_over_the_lowest_state_of_Sc_here_eV": {"r²SCAN": 0.0, "PBEsol": 0.0, "RPBE": 0.0}}, {"defect": "Sc in place of Mo, with one Mo vacancy", "searched": {"PET-MAD": {"starts": 25, "forms": 7, "paths": 16}, "r²SCAN": {"forms": 4, "paths": 2}}, "forms": [{"form": "A", "Sc": {"neighbours_A": {"Mo": [2.75, 2.75, 2.75, 2.84, 2.84, 2.84, 2.97, 3.05, 3.05, 3.05, 3.26, 3.26, 3.26]}, "next_atom_beyond_those_A": 4.23, "Voronoi_volume_A3": 18.6, "from_the_nearest_Mo_site_A": 0.23, "Bader_charge_e": 1.4}, "emptiest_Mo_site_before_it_was_emptied": {"neighbours_A": {"Mo": [2.73, 2.73, 2.73, 2.73, 2.73, 2.73, 2.73, 2.73, 3.15, 3.15, 3.15, 3.15, 3.15, 3.15]}, "next_atom_beyond_those_A": 4.46, "Voronoi_volume_A3": 15.6}, "nearest_atom_to_that_site_now_A": 2.49, "Sc_to_that_A": 2.49, "over_the_lowest_form_eV": {"r²SCAN": 0.0}}, {"form": "B", "Sc": {"neighbours_A": {"Mo": [2.78, 2.78, 2.78, 2.78, 2.78, 2.78, 2.79, 2.79, 3.14, 3.14, 3.14, 3.14, 3.16, 3.16]}, "next_atom_beyond_those_A": 4.45, "Voronoi_volume_A3": 16.3, "from_the_nearest_Mo_site_A": 0.01, "Bader_charge_e": 1.36}, "emptiest_Mo_site_before_it_was_emptied": {"neighbours_A": {"Mo": [2.73, 2.73, 2.73, 2.73, 2.73, 2.73, 2.73, 2.73, 3.15, 3.15, 3.15, 3.15, 3.15, 3.15]}, "next_atom_beyond_those_A": 4.46, "Voronoi_volume_A3": 15.6}, "nearest_atom_to_that_site_now_A": 2.68, "Sc_to_that_A": 4.44, "over_the_lowest_form_eV": {"r²SCAN": 0.17}}], "lowest_form_over_the_lowest_state_of_Sc_here_eV": {"r²SCAN": 2.94, "PBEsol": 2.89, "RPBE": 2.64}, "main_hops": [{"hop": 1, "between_forms": ["A", "A"], "atoms_that_move_A": [["Sc", 2.26]], "Sc_at_the_top": {"neighbours_A": {"Mo": [2.74, 2.74, 2.74, 2.74, 2.74, 2.74]}, "next_atom_beyond_those_A": 3.39, "Voronoi_volume_A3": 20.3, "Bader_charge_e": 1.4}, "top_over_its_two_ends_eV": {"r²SCAN": [0.7, 0.7]}, "top_over_the_lowest_form_eV": {"r²SCAN": 0.7}}, {"hop": 2, "between_forms": ["A", "B"], "atoms_that_move_A": [["Mo", 2.65]], "Mo_at_the_top": {"neighbours_A": {"Mo": [2.64, 2.67, 2.67, 2.71, 2.71, 2.73]}, "next_atom_beyond_those_A": 3.14, "Voronoi_volume_A3": 19.2, "Bader_charge_e": 0.04}, "top_over_its_two_ends_eV": {"r²SCAN": [1.43, 1.26]}, "top_over_the_lowest_form_eV": {"r²SCAN": 1.43}}], "lowest_route_in_any_direction": {"hops_in_a_repeat": 7, "repeat_A": 2.74, "highest_hop": 2, "migration_barrier_eV": {"r²SCAN": 1.43, "PBEsol": 1.32, "RPBE": 1.28}}}, {"defect": "Sc as an interstitial, or on a site beside an interstitial Mo atom", "not_calculated": "The learned potential put this defect's forms, and any routes that it found, over 1 eV above another's."}], "at_the_boundary": [{"defect": "Sc on a site", "searched": {"PET-MAD": {"starts": 20, "forms": 4}, "r²SCAN": {"forms": 4}}, "forms": [{"form": "A", "Sc": {"height_A": 0.0, "neighbours_A": {"Mo": [2.79, 2.8, 2.8, 2.82, 2.82, 2.82, 2.83, 2.83, 3.16, 3.16, 3.16, 3.16, 3.2, 3.21]}, "next_atom_beyond_those_A": 4.46, "Voronoi_volume_A3": 16.9, "from_the_nearest_Mo_site_A": 0.04, "Bader_charge_e": 1.38}, "over_the_lowest_form_eV": {"r²SCAN": 0.0}}, {"form": "B", "Sc": {"height_A": 1.31, "neighbours_A": {"Mo": [2.74, 2.76, 2.76, 2.76, 2.81, 2.84, 2.86, 2.86, 3.11, 3.11, 3.12, 3.19, 3.19]}, "next_atom_beyond_those_A": 3.7, "Voronoi_volume_A3": 16.8, "from_the_nearest_Mo_site_A": 0.11, "Bader_charge_e": 1.36}, "over_the_lowest_form_eV": {"r²SCAN": 0.09}}], "lowest_form_over_the_lowest_state_of_Sc_here_eV": {"r²SCAN": 0.0, "PBEsol": 0.0, "RPBE": 0.0}}, {"defect": "Sc in place of Mo, with one Mo vacancy", "searched": {"PET-MAD": {"starts": 111, "forms": 89, "paths": 206}, "r²SCAN": {"forms": 11, "paths": 8, "further_tops_looked_at": 2}}, "forms": [{"form": "A", "Sc": {"height_A": 0.94, "neighbours_A": {"Mo": [2.77, 2.77, 2.81, 2.85, 2.92, 2.92, 3.04, 3.04, 3.08, 3.31, 3.31, 3.38, 3.51, 3.56]}, "next_atom_beyond_those_A": 4.24, "Voronoi_volume_A3": 19.8, "from_the_nearest_Mo_site_A": 0.42, "Bader_charge_e": 1.42}, "emptiest_Mo_site_before_it_was_emptied": {"height_A": 1.36, "neighbours_A": {"Mo": [2.69, 2.71, 2.71, 2.72, 2.73, 2.73, 2.77, 2.77, 3.13, 3.14, 3.14, 3.17, 3.17]}, "next_atom_beyond_those_A": 3.85, "Voronoi_volume_A3": 15.9}, "nearest_atom_to_that_site_now_A": 2.3, "Sc_to_that_A": 2.3, "over_the_lowest_form_eV": {"r²SCAN": 0.0}}, {"form": "B", "Sc": {"height_A": 1.3, "neighbours_A": {"Mo": [2.71, 2.71, 2.72, 2.94, 2.96, 2.96, 2.96, 2.99, 2.99, 3.16, 3.38, 3.42, 3.42]}, "next_atom_beyond_those_A": 4.04, "Voronoi_volume_A3": 19.2, "from_the_nearest_Mo_site_A": 0.49, "Bader_charge_e": 1.39}, "emptiest_Mo_site_before_it_was_emptied": {"height_A": 1.36, "neighbours_A": {"Mo": [2.69, 2.71, 2.71, 2.72, 2.73, 2.73, 2.77, 2.77, 3.13, 3.14, 3.14, 3.17, 3.17]}, "next_atom_beyond_those_A": 3.85, "Voronoi_volume_A3": 15.9}, "nearest_atom_to_that_site_now_A": 2.25, "Sc_to_that_A": 2.25, "over_the_lowest_form_eV": {"r²SCAN": 0.08}}, {"form": "C", "Sc": {"height_A": 1.3, "neighbours_A": {"Mo": [2.73, 2.76, 2.8, 2.81, 2.85, 2.85, 2.97, 3.06, 3.06, 3.26, 3.26, 3.26, 3.56]}, "next_atom_beyond_those_A": 3.95, "Voronoi_volume_A3": 19.0, "from_the_nearest_Mo_site_A": 0.22, "Bader_charge_e": 1.4}, "emptiest_Mo_site_before_it_was_emptied": {"height_A": 1.36, "neighbours_A": {"Mo": [2.69, 2.71, 2.71, 2.72, 2.73, 2.73, 2.77, 2.77, 3.13, 3.14, 3.14, 3.17, 3.17]}, "next_atom_beyond_those_A": 3.85, "Voronoi_volume_A3": 15.9}, "nearest_atom_to_that_site_now_A": 2.52, "Sc_to_that_A": 2.52, "over_the_lowest_form_eV": {"r²SCAN": 0.22}}, {"form": "D", "Sc": {"height_A": 2.48, "neighbours_A": {"Mo": [2.74, 2.76, 2.78, 2.82, 2.85, 2.85, 2.99, 3.04, 3.05, 3.07, 3.24, 3.27, 3.28]}, "next_atom_beyond_those_A": 4.15, "Voronoi_volume_A3": 18.7, "from_the_nearest_Mo_site_A": 0.25, "Bader_charge_e": 1.4}, "emptiest_Mo_site_before_it_was_emptied": {"height_A": 1.36, "neighbours_A": {"Mo": [2.69, 2.71, 2.71, 2.72, 2.73, 2.73, 2.77, 2.77, 3.13, 3.14, 3.14, 3.17, 3.17]}, "next_atom_beyond_those_A": 3.85, "Voronoi_volume_A3": 15.9}, "nearest_atom_to_that_site_now_A": 2.46, "Sc_to_that_A": 2.46, "over_the_lowest_form_eV": {"r²SCAN": 0.32}}, {"form": "E", "Sc": {"height_A": 1.28, "neighbours_A": {"Mo": [2.7, 2.76, 2.77, 2.77, 2.82, 2.86, 2.87, 2.87, 3.08, 3.09, 3.12, 3.2, 3.2]}, "next_atom_beyond_those_A": 3.6, "Voronoi_volume_A3": 16.8, "from_the_nearest_Mo_site_A": 0.16, "Bader_charge_e": 1.35}, "emptiest_Mo_site_before_it_was_emptied": {"height_A": 1.36, "neighbours_A": {"Mo": [2.69, 2.71, 2.71, 2.72, 2.73, 2.73, 2.77, 2.77, 3.13, 3.14, 3.14, 3.17, 3.17]}, "next_atom_beyond_those_A": 3.85, "Voronoi_volume_A3": 15.9}, "nearest_atom_to_that_site_now_A": 2.55, "Sc_to_that_A": 3.89, "over_the_lowest_form_eV": {"r²SCAN": 0.56}}, {"form": "F", "Sc": {"height_A": 2.59, "neighbours_A": {"Mo": [2.75, 2.78, 2.78, 2.78, 2.79, 2.8, 2.8, 2.81, 3.14, 3.14, 3.14, 3.14, 3.16, 3.17]}, "next_atom_beyond_those_A": 4.42, "Voronoi_volume_A3": 16.4, "from_the_nearest_Mo_site_A": 0.03, "Bader_charge_e": 1.36}, "emptiest_Mo_site_before_it_was_emptied": {"height_A": 1.36, "neighbours_A": {"Mo": [2.69, 2.71, 2.71, 2.72, 2.73, 2.73, 2.77, 2.77, 3.13, 3.14, 3.14, 3.17, 3.17]}, "next_atom_beyond_those_A": 3.85, "Voronoi_volume_A3": 15.9}, "nearest_atom_to_that_site_now_A": 2.58, "Sc_to_that_A": 4.41, "over_the_lowest_form_eV": {"r²SCAN": 0.57}}, {"form": "G", "Sc": {"height_A": 1.44, "neighbours_A": {"Mo": [2.73, 2.79, 2.82, 2.85, 2.87, 2.93, 2.95, 2.97, 3.09, 3.12, 3.2, 3.4]}, "next_atom_beyond_those_A": 3.61, "Voronoi_volume_A3": 19.3, "from_the_nearest_Mo_site_A": 0.4, "Bader_charge_e": 1.41}, "emptiest_Mo_site_before_it_was_emptied": {"height_A": 2.61, "neighbours_A": {"Mo": [2.71, 2.71, 2.72, 2.73, 2.73, 2.73, 2.73, 2.76, 3.14, 3.14, 3.14, 3.14, 3.15, 3.19]}, "next_atom_beyond_those_A": 4.44, "Voronoi_volume_A3": 15.6}, "nearest_atom_to_that_site_now_A": 2.38, "Sc_to_that_A": 2.38, "over_the_lowest_form_eV": {"r²SCAN": 0.57}}, {"form": "H", "Sc": {"height_A": 2.59, "neighbours_A": {"Mo": [2.72, 2.72, 2.75, 2.87, 2.88, 2.88, 3.0, 3.03, 3.04, 3.04, 3.28, 3.28, 3.3]}, "next_atom_beyond_those_A": 4.16, "Voronoi_volume_A3": 18.7, "from_the_nearest_Mo_site_A": 0.29, "Bader_charge_e": 1.4}, "emptiest_Mo_site_before_it_was_emptied": {"height_A": 2.61, "neighbours_A": {"Mo": [2.71, 2.71, 2.72, 2.73, 2.73, 2.73, 2.73, 2.76, 3.14, 3.14, 3.14, 3.14, 3.15, 3.19]}, "next_atom_beyond_those_A": 4.44, "Voronoi_volume_A3": 15.6}, "nearest_atom_to_that_site_now_A": 2.44, "Sc_to_that_A": 2.44, "over_the_lowest_form_eV": {"r²SCAN": 0.75}}], "lowest_form_over_the_lowest_state_of_Sc_here_eV": {"r²SCAN": 2.35, "PBEsol": 2.31, "RPBE": 2.09}, "main_hops": [{"hop": 1, "between_forms": ["B", "C"], "atoms_that_move_A": [["Sc", 2.04]], "Sc_at_the_top": {"height_A": 1.27, "neighbours_A": {"Mo": [2.73, 2.73, 2.74, 2.78, 2.79, 2.9, 2.98]}, "next_atom_beyond_those_A": 3.29, "Voronoi_volume_A3": 20.2, "Bader_charge_e": 1.4}, "top_over_its_two_ends_eV": {"r²SCAN": [0.41, 0.28]}, "top_over_the_lowest_form_eV": {"r²SCAN": 0.49}}, {"hop": 2, "between_forms": ["G", "D"], "atoms_that_move_A": [["Sc", 2.13]], "Sc_at_the_top": {"height_A": 1.92, "neighbours_A": {"Mo": [2.74, 2.74, 2.75, 2.75, 2.77, 2.79]}, "next_atom_beyond_those_A": 3.35, "Voronoi_volume_A3": 20.3, "Bader_charge_e": 1.39}, "top_over_its_two_ends_eV": {"r²SCAN": [0.36, 0.62]}, "top_over_the_lowest_form_eV": {"r²SCAN": 0.93}}, {"hop": 3, "between_forms": ["B", "one that isn't listed"], "atoms_that_move_A": [["Mo", 2.53]], "Mo_at_the_top": {"height_A": 1.74, "neighbours_A": {"Mo": [2.6, 2.68, 2.7, 2.75, 2.76, 2.8, 3.11, 3.17], "Sc": [3.06]}, "next_atom_beyond_those_A": 3.6, "Voronoi_volume_A3": 19.2, "Bader_charge_e": -0.01}, "top_over_the_lowest_form_eV": {"r²SCAN": 1.58}}, {"hop": 4, "between_forms": ["B", "one that isn't listed"], "atoms_that_move_A": [["Mo", 2.46]], "Mo_at_the_top": {"height_A": 0.37, "neighbours_A": {"Mo": [2.63, 2.63, 2.76, 2.77, 2.77, 3.0, 3.19, 3.19], "Sc": [2.98]}, "next_atom_beyond_those_A": 3.45, "Voronoi_volume_A3": 19.7, "Bader_charge_e": 0.01}, "top_over_the_lowest_form_eV": {"r²SCAN": 1.6}}, {"hop": 5, "between_forms": ["E", "C"], "atoms_that_move_A": [["Mo", 2.42]], "Mo_at_the_top": {"height_A": 0.15, "neighbours_A": {"Mo": [2.58, 2.58, 2.8, 2.8, 2.92, 3.06], "Sc": [2.95]}, "next_atom_beyond_those_A": 3.28, "Voronoi_volume_A3": 20.0, "Bader_charge_e": 0.04}, "top_over_its_two_ends_eV": {"r²SCAN": [1.1, 1.44]}, "top_over_the_lowest_form_eV": {"r²SCAN": 1.66}}, {"hop": 6, "between_forms": ["F", "H"], "atoms_that_move_A": [["Mo", 2.59]], "Mo_at_the_top": {"height_A": 2.08, "neighbours_A": {"Mo": [2.62, 2.69, 2.7, 2.7, 2.71, 2.74]}, "next_atom_beyond_those_A": 3.13, "Voronoi_volume_A3": 19.0, "Bader_charge_e": 0.02}, "top_over_its_two_ends_eV": {"r²SCAN": [1.1, 0.91]}, "top_over_the_lowest_form_eV": {"r²SCAN": 1.66}}], "lowest_route_along_[1-10]": {"hops_in_a_repeat": 12, "repeat_A": {"[1-10]": 4.46, "[11-1]": 0.0}, "highest_hop": 6, "migration_barrier_eV": {"r²SCAN": 1.66, "PBEsol": 1.6, "RPBE": 1.53}}, "lowest_route_along_[11-1]": {"hops_in_a_repeat": 5, "repeat_A": {"[1-10]": 0.0, "[11-1]": 2.73}, "highest_hop": 5, "migration_barrier_eV": {"r²SCAN": 1.66, "PBEsol": 1.57, "RPBE": 1.52}}}, {"defect": "Sc as an interstitial, or on a site beside an interstitial Mo atom", "not_calculated": "The learned potential put this defect's forms, and any routes that it found, over 1 eV above another's."}], "result": {"in the perfect crystal": {"carried_in_r²SCAN_by": "Sc in place of Mo, with one Mo vacancy", "activation_energy_eV": {"r²SCAN": 4.37, "PBEsol": 4.22, "RPBE": 3.92}}, "along [1-10]": {"carried_in_r²SCAN_by": "Sc in place of Mo, with one Mo vacancy", "activation_energy_eV": {"r²SCAN": 4.02, "PBEsol": 3.9, "RPBE": 3.62}}, "along [11-1]": {"carried_in_r²SCAN_by": "Sc in place of Mo, with one Mo vacancy", "activation_energy_eV": {"r²SCAN": 4.01, "PBEsol": 3.88, "RPBE": 3.61}}, "segregation_energy_eV_negative_if_bound": {"r²SCAN": 0.0, "PBEsol": 0.04, "RPBE": 0.01}, "easiest_top_over_the_lowest_state_in_the_perfect_crystal_eV": {"r²SCAN": 4.01, "PBEsol": 3.92, "RPBE": 3.62}, "easiest_direction_less_the_perfect_crystal_eV": {"r²SCAN": -0.36, "PBEsol": -0.34, "RPBE": -0.31}, "agreement": "The methods agree on the sign. In r²SCAN, PBEsol and RPBE the activation energy is lower along the boundary. They span 0.05 eV, or 14% of the largest.", "with_the_segregation_energy_counted": {"about": "That difference plus the segregation energy is the change in the activation energy of the flux of Sc, while it's dilute and in equilibrium with the perfect crystal. A strongly bound one soon fills its sites, and then gains less.", "easiest_direction_less_the_perfect_crystal_eV": {"r²SCAN": -0.36, "PBEsol": -0.3, "RPBE": -0.3}, "agreement": "The methods agree on the sign. In r²SCAN, PBEsol and RPBE that flux has a lower activation energy along the boundary. They span 0.06 eV, or 17% of the largest."}, "log10_rates": {"about": "The common logarithm of (kT/h) exp(−E/kT), per second, with that activation energy as E. The prefactor is assumed, and entropies and correlation are left out, so it may be off by a few powers of ten.", "at_100_C": {"easiest direction": {"r²SCAN": -41.3, "PBEsol": -39.5, "RPBE": -35.9, "spread": 5.4}, "perfect crystal": {"r²SCAN": -46.1, "PBEsol": -44.1, "RPBE": -40.1, "spread": 6.0}}, "at_400_C": {"easiest direction": {"r²SCAN": -16.9, "PBEsol": -15.9, "RPBE": -13.9, "spread": 3.0}, "perfect crystal": {"r²SCAN": -19.6, "PBEsol": -18.4, "RPBE": -16.2, "spread": 3.4}}}}, "structures": {"of": "Sc in place of Mo, with one Mo vacancy, at the boundary, relaxed in r²SCAN", "cell_A": [[8.9117, 0.0, 0.0], [4.4559, 8.186, 0.0], [0.0, 0.0, 25.8702]], "boundary_at_z_A": 12.94, "symbols": "Mo Mo Mo Mo Mo Mo Mo Mo Mo Mo Mo Mo Mo Mo Mo Mo Mo Mo Mo Mo Mo Mo Mo Mo Mo Mo Mo Mo Mo Mo Mo Mo Mo Mo Mo Mo Mo Mo Mo Mo Mo Mo Mo Mo Mo Mo Mo Mo Mo Mo Mo Mo Mo Mo Mo Mo Mo Mo Mo Mo Mo Mo Mo Mo Mo Mo Mo Mo Mo Mo Mo Mo Mo Mo Mo Mo Mo Mo Mo Mo Mo Mo Mo Mo Mo Mo Mo Mo Mo Mo Mo Mo Mo Mo Mo Mo Mo Mo Mo Mo Mo Mo Mo Mo Mo Mo Mo Mo Mo Mo Mo Mo Mo Mo Mo Mo Mo Mo Sc", "lowest_form_A": [[2.23, 0.47, 0.0], [0.0, 2.27, 1.36], [0.0, 2.27, 24.51], [6.68, 0.47, 0.0], [4.46, 2.27, 1.36], [4.46, 2.27, 24.51], [6.68, 3.2, 0.0], [4.46, 5.0, 1.36], [4.46, 5.0, 24.51], [6.68, 5.92, 0.0], [4.46, 7.73, 1.36], [4.46, 7.73, 24.51], [11.14, 3.2, 0.0], [8.91, 5.0, 1.36], [8.91, 5.0, 24.51], [11.14, 5.92, 0.0], [8.91, 7.73, 1.36], [8.91, 7.73, 24.51], [2.23, 1.37, 2.62], [-0.0, 0.45, 3.91], [2.22, 2.27, 5.19], [-0.0, 1.37, 6.48], [2.23, 0.47, 7.78], [-0.0, 2.26, 9.1], [2.23, 1.38, 10.34], [2.26, 2.28, 12.96], [2.2, 1.34, 15.52], [-0.0, 2.25, 16.78], [2.23, 0.46, 18.1], [-0.0, 1.36, 19.4], [2.22, 2.27, 20.69], [-0.0, 0.44, 21.96], [2.23, 1.37, 23.26], [6.68, 1.37, 2.62], [4.45, 0.45, 3.9], [6.68, 2.27, 5.19], [4.45, 1.37, 6.48], [6.68, 0.47, 7.78], [4.45, 2.28, 9.05], [6.66, 1.38, 10.34], [4.45, 0.47, 11.58], [6.63, 2.28, 12.96], [4.45, 0.45, 14.33], [6.7, 1.34, 15.52], [4.45, 2.28, 16.82], [6.68, 0.46, 18.1], [4.45, 1.36, 19.39], [6.68, 2.27, 20.68], [4.45, 0.45, 21.97], [6.68, 1.37, 23.25], [6.68, 4.1, 2.62], [4.46, 3.18, 3.9], [6.68, 5.01, 5.19], [4.45, 4.1, 6.48], [6.69, 3.2, 7.76], [4.45, 5.01, 9.04], [6.68, 4.09, 10.32], [4.45, 3.21, 11.58], [6.66, 4.99, 12.96], [4.45, 3.2, 14.29], [6.67, 4.08, 15.55], [4.45, 5.0, 16.82], [6.69, 3.18, 18.1], [4.45, 4.09, 19.39], [6.68, 5.0, 20.68], [4.45, 3.17, 21.97], [6.68, 4.1, 23.26], [6.68, 6.83, 2.62], [4.45, 5.9, 3.9], [6.68, 7.73, 5.19], [4.45, 6.84, 6.49], [6.68, 5.92, 7.77], [4.45, 7.74, 9.07], [6.64, 6.84, 10.36], [4.45, 5.87, 11.6], [6.83, 7.66, 12.96], [4.45, 5.97, 14.29], [6.65, 6.82, 15.54], [4.45, 7.74, 16.81], [6.68, 5.91, 18.11], [4.45, 6.83, 19.38], [6.68, 7.73, 20.68], [4.45, 5.9, 21.97], [6.68, 6.83, 23.26], [11.14, 4.1, 2.62], [8.91, 3.18, 3.91], [11.14, 5.01, 5.19], [8.91, 4.09, 6.49], [11.13, 3.2, 7.76], [8.91, 5.03, 9.04], [11.14, 4.09, 10.32], [8.9, 3.29, 11.6], [11.14, 4.99, 12.95], [8.9, 3.16, 14.29], [11.14, 4.08, 15.55], [8.91, 5.01, 16.82], [11.13, 3.18, 18.11], [8.91, 4.08, 19.38], [11.14, 5.0, 20.69], [8.91, 3.18, 21.97], [11.14, 4.1, 23.26], [11.14, 6.83, 2.61], [8.91, 5.9, 3.91], [11.14, 7.73, 5.19], [8.91, 6.83, 6.47], [11.14, 5.92, 7.77], [8.91, 7.74, 9.05], [11.16, 6.83, 10.36], [8.9, 5.91, 11.55], [10.97, 7.66, 12.96], [8.9, 5.86, 14.29], [11.16, 6.82, 15.54], [8.91, 7.72, 16.82], [11.14, 5.91, 18.11], [8.91, 6.82, 19.4], [11.14, 7.73, 20.68], [8.91, 5.9, 21.96], [11.14, 6.83, 23.26], [-0.01, 0.5, 12.0]], "top_of_the_easiest_route_A": [[2.23, 0.47, 0.0], [0.0, 2.27, 1.36], [0.0, 2.27, 24.51], [6.68, 0.47, 0.0], [4.46, 2.27, 1.36], [4.46, 2.27, 24.51], [6.68, 3.2, 0.0], [4.46, 5.0, 1.36], [4.46, 5.0, 24.51], [6.68, 5.92, 0.0], [4.46, 7.73, 1.36], [4.46, 7.73, 24.51], [11.14, 3.2, 0.0], [8.91, 5.0, 1.36], [8.91, 5.0, 24.51], [11.14, 5.92, 0.0], [8.91, 7.73, 1.36], [8.91, 7.73, 24.51], [2.23, 1.38, 2.62], [-0.0, 0.47, 3.91], [2.23, 2.3, 5.19], [-0.0, 1.4, 6.47], [2.23, 0.5, 7.77], [-0.0, 2.34, 9.06], [2.26, 1.43, 10.31], [2.25, 2.22, 12.97], [-0.01, 0.36, 14.35], [2.24, 1.3, 15.56], [-0.0, 2.25, 16.83], [2.22, 0.42, 18.11], [-0.0, 1.32, 19.39], [2.23, 2.25, 20.69], [-0.0, 0.43, 21.97], [2.23, 1.36, 23.26], [6.68, 1.38, 2.62], [4.45, 0.47, 3.9], [6.68, 2.3, 5.19], [4.45, 1.4, 6.49], [6.68, 0.5, 7.77], [4.45, 2.32, 9.06], [6.64, 1.43, 10.3], [4.45, 0.53, 11.57], [6.64, 2.22, 12.97], [4.45, 0.39, 14.31], [6.67, 1.3, 15.56], [4.45, 2.23, 16.83], [6.68, 0.41, 18.11], [4.45, 1.33, 19.39], [6.68, 2.25, 20.68], [4.45, 0.43, 21.97], [6.68, 1.36, 23.26], [6.68, 4.11, 2.61], [4.45, 3.19, 3.9], [6.68, 5.04, 5.19], [4.45, 4.13, 6.49], [6.69, 3.24, 7.76], [4.45, 5.05, 9.08], [6.63, 4.15, 10.36], [4.45, 3.27, 11.6], [6.72, 4.89, 12.96], [4.45, 3.17, 14.3], [6.65, 4.04, 15.54], [4.45, 4.96, 16.82], [6.68, 3.14, 18.11], [4.45, 4.07, 19.39], [6.68, 4.97, 20.69], [4.45, 3.16, 21.97], [6.68, 4.09, 23.26], [6.68, 6.84, 2.62], [4.45, 5.92, 3.91], [6.68, 7.76, 5.19], [4.45, 6.87, 6.5], [6.69, 5.96, 7.78], [4.45, 7.76, 9.02], [6.63, 6.85, 10.38], [4.45, 6.09, 12.79], [6.75, 7.67, 12.97], [6.65, 6.73, 15.52], [4.45, 7.67, 16.8], [6.68, 5.88, 18.1], [4.45, 6.79, 19.4], [6.68, 7.7, 20.69], [4.45, 5.88, 21.96], [6.68, 6.82, 23.26], [11.14, 4.11, 2.61], [8.91, 3.2, 3.91], [11.14, 5.03, 5.19], [8.91, 4.13, 6.48], [11.13, 3.24, 7.76], [8.91, 5.08, 9.05], [11.18, 4.15, 10.36], [8.9, 3.38, 11.58], [11.09, 4.89, 12.96], [8.91, 3.07, 14.28], [11.16, 4.04, 15.54], [8.91, 4.95, 16.82], [11.13, 3.14, 18.11], [8.91, 4.06, 19.4], [11.14, 4.97, 20.69], [8.91, 3.16, 21.97], [11.14, 4.09, 23.26], [11.14, 6.84, 2.62], [8.91, 5.92, 3.91], [11.14, 7.76, 5.19], [8.91, 6.86, 6.48], [11.13, 5.96, 7.78], [8.91, 7.77, 9.05], [11.18, 6.85, 10.38], [8.91, 5.97, 11.55], [11.06, 7.67, 12.97], [8.9, 5.83, 14.3], [11.16, 6.73, 15.52], [8.91, 7.68, 16.82], [11.14, 5.88, 18.1], [8.91, 6.78, 19.39], [11.14, 7.7, 20.69], [8.91, 5.89, 21.97], [11.14, 6.82, 23.25], [-0.01, 0.62, 11.64]]}, "run_times": ["search for forms and paths on the learned potential PET-MAD, 12 runs (119 to 129 atoms): 2 to 2,816 s each on 8 vCPUs (AMD EPYC, Intel Xeon).", "search for forms and paths on the learned potential PET-MAD, 2 runs (119 to 121 atoms): 717 to 4,059 s each on 16 vCPUs (AMD EPYC).", "force constants on the learned potential PET-MAD, from which DFT's optimiser starts, 8 runs (119 to 120 atoms): 25 to 128 s each on 8 vCPUs (AMD EPYC, Intel Xeon).", "r²SCAN relaxations of forms, paths and saddles in the DFT code, 9 runs (119 to 120 atoms): 15 to 91 s each on one H100.", "r²SCAN single point, with a search for lower electronic states, in the DFT code, 21 runs (119 to 128 atoms): 34 to 56 s each on one H100.", "PBEsol stresses of the perfect crystal, for its lattice, in the DFT code (1 atoms): 5 s on 16 vCPUs (AMD EPYC).", "PBEsol single point, with a search for lower electronic states, in the DFT code, 8 runs (119 to 128 atoms): 20 to 33 s each on one H100.", "RPBE stresses of the perfect crystal, for its lattice, in the DFT code (1 atoms): 4 s on 16 vCPUs (AMD EPYC).", "RPBE single point, with a search for lower electronic states, in the DFT code, 8 runs (119 to 128 atoms): 16 to 31 s each on one H100.", "r²SCAN single point, with a search for lower electronic states, in the DFT code (120 atoms): 39 s on one H200.", "PBEsol single point, with a search for lower electronic states, in the DFT code (120 atoms): 22 s on one H200.", "RPBE single point, with a search for lower electronic states, in the DFT code (120 atoms): 23 s on one H200.", "r²SCAN relaxations of forms, paths and saddles in the DFT code, 6 runs (127 to 128 atoms): 376 to 1,126 s each on 8 vCPUs (AMD EPYC 9755).", "r²SCAN single point, with a search for lower electronic states, in the DFT code (128 atoms): 265 s on 16 vCPUs (AMD EPYC).", "PBEsol single point, with a search for lower electronic states, in the DFT code (128 atoms): 143 s on 16 vCPUs (AMD EPYC).", "RPBE single point, with a search for lower electronic states, in the DFT code (128 atoms): 108 s on 16 vCPUs (AMD EPYC)."]}